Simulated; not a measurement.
{"formula": "AgAlO2", "space_group": "P6_3/mmc", "property": "point defect", "of": {"defect": "F on O's site"}, "method": {"name": "HSE06 supercell at one k-point, with the atoms held where r²SCAN left them after a search in PBEsol, and corrected for its size", "program": "VASP 6.6.1, with our DFT code for the band gap and the permittivities, and pydefect 0.10.1 for the correction", "known_error": "Twenty donors' levels were 0.13 eV from measured ones on average, but the eight deeper than 0.1 eV were 0.3 off and the worst 1.2."}, "notes": ["Charges from +1 to −1 were calculated, in a supercell of 96 atoms whose images lie 10.0 Å apart. There, at one mean-value k-point, away from Γ, VASP relaxed eight defect structures with PBEsol, and then, with r²SCAN, the best at each charge that the defect held. A relaxation stops, often at its first step in the second functional, once it is predicted to gain under 4 meV more in the first or 8 meV in the second, and that gain is counted. One that runs out of steps may have up to 50 meV left. The size correction (after Kumagai and Oba) uses a static permittivity of 8.1 to 11.0 by axis.", "Only the nearest neighbours are listed, so longer bonds may be left out.", "The remaining notes are on the crystal's structure and ground state.", "r²SCAN puts Cu's and Ag's filled d levels too high, so such a compound's gap is typically 0.8 to 1.5 eV too narrow, and can close."], "caution": "Some of these results are doubtful; see the notes after them.", "values": {"host_band_gap_eV": 2.84, "stable_charges": [1, 0], "further_charges_may_be_stable": true, "transition_levels": [{"charges": "+1/0", "above_valence_band_eV": null, "below_conduction_band_eV": null}]}, "structure": {"cell": {"a": 2.88, "c": 12.26}, "sites": [["Ag", "2c", "1/3", "2/3", 0.25], ["Al", "2a", 0, 0, 0], ["O", "4f", "1/3", "2/3", 0.0779]], "relaxed_in": "r²SCAN", "starting_structure": "a measured one from the Crystallography Open Database"}, "ground_state": {"method": "r²SCAN", "program": "our DFT code", "energy_above_hull_meV_per_atom": 0, "magnetic_order": "none"}, "notes_on_the_results": {"notes": ["VASP then ran HSE06 on three of the defect's structures and on the perfect cell, with the atoms held. Those are the states that were stable in r²SCAN or might become so, and the hybrid hasn't tested any other charge. The valence-band top is the perfect cell's highest level, moved by r²SCAN's step from its k-point to the true top, and the gap of 2.8 eV is HSE06's by our DFT code.", "A carrier that is widely spread in r²SCAN isn't shown to be localised in the hybrid. In so small a cell its exchange with itself and the size correction then make its level too deep, so that isn't settled.", "As the Fermi level rises through the gap, the defect's charge goes from +1 to 0. (+1/0) isn't settled, and came out 2.68 eV above the valence-band top and 0.16 eV below the conduction-band bottom. No negative state was found to be stable in the gap (though the crossing (0/−1) lies only 0.22 eV inside the conduction band).", "Counting from the valence-band top, the study from r²SCAN's energies, in the same gap, has (+1/0) not settled.", "At a charge of +1, it has 3 Al at 2.04 to 2.06 Å and 1 Ag at 2.22 Å, where O had 3 Al at 1.92 Å and 1 Ag at 2.11 Å. At a charge of 0, with one unpaired electron, it has 3 Al at 2.01 Å and 1 Ag at 2.29 Å, where O had 3 Al at 1.92 Å and 1 Ag at 2.11 Å.", "At a charge of 0 the structure wasn't relaxed in the hybrid, and may spread the electron too far in so polar a crystal, so its level may be deeper.", "At a charge of −1 the extra electrons spread widely from each of the search's usual starting structures that settled in PBEsol, whose conduction band lies too low. So four distorted starting structures were relaxed again at a k-point where that band lies 0.60 eV higher. None gave a settled structure with those electrons localised in the gap. A DX centre isn't ruled out.", "HSE06 often makes so wide a gap too narrow, by a few tenths of an eV or, in the widest, by over 2 eV, so levels may lie further from one edge or both than is given, and one just inside the true gap may be missed."]}, "run_times": {"this_property": ["Our DFT code, r²SCAN single point (8 atoms, 128 k-points): 5 s on 4 vCPUs (AMD EPYC).", "Our DFT code, HSE06 single point with band energies (8 atoms, 128 k-points, bands at 2 k-points): 14 s on 16 vCPUs (AMD EPYC).", "Our DFT code, r²SCAN single point with band energies (8 atoms, 300 k-points, bands at 4 k-points): 5 s on 4 vCPUs (AMD EPYC).", "Our DFT code, r²SCAN DFPT Γ-point phonons, permittivity and Born charges with their ground state (8 atoms, 300 k-points, further k-points of its own for the field's response): 13 s on 16 vCPUs (AMD EPYC).", "pydefect, finite-size charge corrections, 13 runs: 2 to 3 s each on 4 vCPUs (Intel Xeon), summing to 30 s.", "Its runs, timed or not, include those on the perfect crystal, and the semilocal search for the defect's structures."]}}